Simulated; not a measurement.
{"material": "amorphous SiO₂/largely crystalline HfO₂ with an oxide layer of 75% Ta and 25% Ga", "family": "dipole layers between amorphous silica and largely crystalline hafnia", "design": {"dopant": "Ga", "codopant": "Ta", "share": 75}, "added_cations_1e14_per_cm2": {"Ga": 1.81, "Ta": 5.44}, "method": "Learned potentials made this structure. NEP89 quenched the two films, and PET-MAD relaxed them, and then, with every mass set to 25 u, melted the middle of the stack at 5000 K, held it at 3200 K for 4.5 ps, cooled it to 1400 K in 9 ps and then to 100 K, and relaxed it. r²SCAN at 500 eV (PAW, Γ point, dipole correction) then relaxed it for up to 12 steps, towards 0.12 eV/Å. Atoms tagged 0 stayed where the potentials put them, and those tagged 2 moved as one body. The undoped stacks' and crystalline oxides' values were calculated beforehand in the DFT code, with the same PAW files. A threshold shift is the vacuum step of a blank, which is the same stack with a layer of HfO₂, less this stack's.", "check_against_measurements": "This method missed its check: for six elements, differences between mean shifts were 0.32 V off, where 0.25 was allowed and predicting no change gives 0.44. That supports a large change's direction, and not its size. The other quantities are unchecked. No measured shift was compared for Ga.", "limits": "There is no silicon channel, gate metal or fixed charge, and the layer was put at the interface by hand. The potentials have no explicit long-range electrostatics. PET-MAD's energies favour large dipoles more than r²SCAN's do, so it probably exaggerates differences between layers. The slab's free faces can set its gap. The melt's height is fixed by an assumed volume for each oxide, which the added thickness mostly repeats.", "note": "This is one small glass. Its step scatters from glass to glass by 0.6 to 1.2 V, depending on the layer, so only the mean of many is a prediction. A state's shares are as the DFT code divides it among the atoms, and another division would give other shares.", "zero_of_the_shifts": "The blank only adds HfO₂ to HfO₂, which should shift nothing, yet its vacuum step lies 0.26 ± 0.05 V from that of the stack with no layer, for an unknown cause. So the zero of these shifts is unsure by about that much, and those from the blank were mostly more negative than the measured ones. This layer's mean shift is negative from the blank and positive from the stack with no layer, so the calculation doesn't show which way it moves a threshold.", "threshold_shift_of_all_cells_V": {"mean": -0.124, "standard_error": 0.075, "cells": 127, "mean_from_the_stack_with_no_layer": 0.145}, "r2SCAN": {"vacuum_step_hafnia_less_silica_eV": -1.569, "slab_gap_eV": 3.744, "highest_filled_state_shares": {"O": 0.95, "Si": 0.0, "Hf": 0.05, "Ta": 0.0, "Ga": 0.0}, "lowest_empty_state_shares": {"O": 0.33, "Si": 0.0, "Hf": 0.06, "Ta": 0.6, "Ga": 0.0}, "threshold_shift_V": 0.618, "largest_force_left_eV_per_angstrom": 0.085, "dopants": {"Ga": {"effective_coordination_number": 4.13, "oxygen_bond_angstrom": 1.898, "share_of_its_oxygens_on_Si": 0.25, "share_of_its_oxygens_on_Hf": 0.62}, "Ta": {"effective_coordination_number": 4.75, "oxygen_bond_angstrom": 1.937, "share_of_its_oxygens_on_Si": 0.31, "share_of_its_oxygens_on_Hf": 0.5}}, "Si_O_Si_bridges": 44, "oxygens_on_one_Si": 9, "O_O_bonds": 0}, "structure_from_the_learned_potentials": {"cell_angstrom": [10.5, 10.5, 29.0], "elements": "O O O O Si O O Si O O O Si O O Si O O Si O O O O O O O O O O Si O Si O Si O O Si O Si O O O O Si O Si O O Si O O Si Si Si O O Si O O O O O Si Si O Si Si O Si Si Si O O O O O O O O O O Hf Hf Hf Hf Hf O Hf O O Hf Hf O O O O O O O O Hf O O O Hf Hf O Hf O O Hf Hf O Hf O O Hf O O O O O O Hf O O Hf Hf Hf O O Hf Hf Hf O Hf O O O O O O O O O O O Ta O O Ta O O O O O O O O Ta Ga O O O Ta Ga Ta Ta O O O", "tags": "01000010101100001000110010110110011101110110101010101000111111100011011021212121222121112212122222112212122111122221211112211211211122221111122111111111111111111111111111", "positions_angstrom": [[1.927, 1.31, 7.487], [5.004, 9.05, 14.34], [3.949, 4.829, 5.716], [0.362, 1.265, 5.366], [1.901, 1.433, 5.854], [4.692, 8.739, 5.232], [8.413, 6.417, 9.302], [2.369, 4.428, 5.846], [10.365, 1.592, 14.751], [0.579, 6.617, 7.29], [0.536, 6.653, 12.28], [7.566, 5.986, 10.646], [9.398, 4.539, 7.067], [5.057, 4.369, 7.916], [8.849, 8.543, 5.911], [2.846, 0.21, 5.34], [1.069, 0.76, 12.501], [0.757, 1.27, 8.603], [10.086, 7.746, 5.19], [2.122, 8.178, 5.711], [8.116, 1.817, 16.213], [8.045, 4.647, 11.609], [7.41, 8.107, 5.279], [7.438, 3.297, 8.292], [4.982, 3.223, 10.13], [5.612, 6.641, 6.525], [4.887, 7.762, 9.1], [1.754, 8.886, 11.484], [5.364, 5.053, 6.486], [0.051, 4.001, 11.678], [4.121, 4.344, 11.045], [6.166, 9.104, 7.35], [8.04, 3.655, 6.815], [2.551, 3.882, 10.93], [0.446, 5.096, 9.413], [9.0, 7.907, 9.086], [9.86, 1.13, 7.799], [1.044, 0.676, 14.121], [3.231, 0.497, 11.129], [0.726, 2.605, 9.497], [2.357, 2.89, 5.292], [8.084, 8.86, 10.118], [8.302, 8.52, 11.72], [6.804, 4.389, 6.004], [1.025, 3.906, 10.378], [1.598, 4.3, 7.301], [8.607, 6.89, 11.778], [5.981, 8.136, 6.042], [5.524, 0.274, 12.334], [1.528, 5.65, 5.091], [4.608, 10.173, 11.131], [9.491, 1.085, 6.212], [6.057, 3.842, 9.042], [8.904, 10.156, 5.76], [3.611, 9.394, 7.538], [0.962, 7.053, 5.772], [6.348, 6.974, 11.26], [9.791, 9.027, 12.113], [10.472, 7.912, 9.813], [0.972, 0.158, 9.771], [6.468, 5.131, 9.832], [6.146, 9.889, 13.544], [4.874, 7.258, 10.628], [8.875, 8.168, 7.486], [4.966, 9.235, 8.429], [0.256, 5.11, 7.805], [4.41, 8.587, 11.463], [0.399, 8.035, 11.393], [3.306, 9.262, 5.938], [1.709, 10.489, 11.216], [5.199, 10.32, 9.606], [8.444, 2.309, 5.992], [2.484, 6.656, 23.847], [2.361, 0.311, 20.213], [2.48, 1.407, 23.85], [10.426, 2.644, 17.851], [5.982, 9.096, 23.906], [7.611, 3.216, 18.506], [4.229, 1.446, 21.896], [4.276, 8.214, 18.014], [9.482, 5.285, 22.375], [4.232, 2.699, 23.48], [0.733, 7.948, 23.477], [9.375, 4.25, 18.576], [7.731, 7.949, 23.477], [6.138, 8.008, 19.785], [0.75, 6.87, 19.736], [9.51, 0.406, 20.184], [7.731, 1.449, 21.895], [0.732, 2.698, 23.478], [0.587, 1.639, 19.65], [2.482, 9.097, 23.909], [2.608, 7.549, 15.612], [0.733, 4.17, 22.089], [0.728, 1.448, 21.894], [2.482, 3.848, 23.907], [9.48, 6.653, 23.848], [7.729, 6.698, 21.893], [2.263, 2.959, 19.669], [2.616, 9.565, 18.462], [5.98, 6.655, 23.847], [9.482, 3.844, 23.901], [4.207, 2.794, 17.929], [2.484, 0.035, 22.381], [7.788, 5.897, 15.962], [5.982, 1.406, 23.85], [5.982, 5.285, 22.376], [9.531, 2.904, 20.144], [9.44, 5.525, 20.245], [7.889, 6.942, 19.833], [3.975, 1.836, 19.834], [7.731, 9.422, 22.09], [5.982, 0.035, 22.38], [9.482, 9.093, 23.901], [5.982, 3.847, 23.904], [7.818, 1.656, 19.854], [4.23, 6.696, 21.89], [6.989, 0.275, 14.636], [5.755, 6.839, 15.882], [0.795, 5.341, 18.34], [9.524, 7.954, 19.575], [4.232, 4.17, 22.09], [4.231, 7.947, 23.477], [4.324, 0.321, 18.529], [2.107, 3.331, 16.568], [7.732, 2.699, 23.478], [0.167, 3.222, 15.839], [5.784, 4.154, 18.513], [4.232, 9.42, 22.091], [2.506, 5.618, 20.306], [4.148, 6.753, 19.738], [5.932, 9.619, 18.681], [9.483, 0.035, 22.378], [0.736, 9.421, 22.091], [2.482, 5.284, 22.377], [7.731, 4.171, 22.088], [6.178, 0.267, 20.319], [5.907, 5.484, 20.132], [5.729, 2.797, 20.004], [3.383, 9.975, 16.429], [9.526, 9.531, 16.299], [9.482, 1.403, 23.85], [0.731, 6.696, 21.893], [4.951, 1.678, 15.714], [7.615, 0.3, 18.233], [7.283, 8.972, 12.853], [3.188, 1.479, 16.543], [0.956, 9.605, 14.594], [9.147, 4.445, 16.466], [0.631, 8.23, 15.875], [4.871, 4.392, 12.492], [4.012, 5.351, 18.258], [0.029, 4.565, 14.256], [9.728, 7.034, 15.64], [6.401, 4.193, 16.273], [1.062, 8.391, 17.693], [6.909, 2.866, 13.65], [6.477, 9.19, 16.721], [4.404, 8.16, 15.925], [2.42, 4.279, 18.284], [3.961, 5.931, 10.642], [2.368, 1.368, 14.824], [7.739, 5.9, 18.09], [9.742, 5.299, 12.761], [6.64, 4.48, 12.844], [6.576, 2.526, 15.395], [7.942, 10.392, 16.361], [1.782, 0.874, 17.822], [7.883, 5.441, 13.994], [2.461, 8.067, 19.849]]}, "structure_after_r2SCAN": {"cell_angstrom": [10.5, 10.5, 29.0], "elements": "O O O O Si O O Si O O O Si O O Si O O Si O O O O O O O O O O Si O Si O Si O O Si O Si O O O O Si O Si O O Si O O Si Si Si O O Si O O O O O Si Si O Si Si O Si Si Si O O O O O O O O O O Hf Hf Hf Hf Hf O Hf O O Hf Hf O O O O O O O O Hf O O O Hf Hf O Hf O O Hf Hf O Hf O O Hf O O O O O O Hf O O Hf Hf Hf O O Hf Hf Hf O Hf O O O O O O O O O O O Ta O O Ta O O O O O O O O Ta Ga O O O Ta Ga Ta Ta O O O", "tags": "01000010101100001000110010110110011101110110101010101000111111100011011021212121222121112212122222112212122111122221211112211211211122221111122111111111111111111111111111", "positions_angstrom": [[1.927, 1.31, 7.487], [4.944, 9.103, 14.24], [3.949, 4.829, 5.716], [0.362, 1.265, 5.366], [1.901, 1.433, 5.854], [4.692, 8.739, 5.232], [8.426, 6.436, 9.291], [2.369, 4.428, 5.846], [10.251, 1.633, 14.638], [0.579, 6.617, 7.29], [0.521, 6.673, 12.259], [7.554, 6.012, 10.614], [9.398, 4.539, 7.067], [5.057, 4.369, 7.916], [8.849, 8.543, 5.911], [2.846, 0.21, 5.34], [1.015, 0.815, 12.411], [0.757, 1.27, 8.603], [10.086, 7.746, 5.19], [2.122, 8.178, 5.711], [8.038, 1.869, 16.139], [8.046, 4.663, 11.535], [7.41, 8.107, 5.279], [7.438, 3.297, 8.292], [5.01, 3.239, 10.137], [5.612, 6.641, 6.525], [4.897, 7.766, 9.097], [1.742, 8.908, 11.496], [5.364, 5.053, 6.486], [0.052, 3.999, 11.664], [4.114, 4.352, 11.032], [6.166, 9.104, 7.35], [8.04, 3.655, 6.815], [2.553, 3.882, 10.907], [0.45, 5.095, 9.411], [9.001, 7.928, 9.08], [9.86, 1.13, 7.799], [0.949, 0.735, 14.027], [3.211, 0.517, 11.096], [0.724, 2.592, 9.508], [2.357, 2.89, 5.292], [8.074, 8.878, 10.103], [8.289, 8.543, 11.705], [6.804, 4.389, 6.004], [1.024, 3.902, 10.369], [1.598, 4.3, 7.301], [8.594, 6.916, 11.756], [5.981, 8.136, 6.042], [5.524, 0.318, 12.261], [1.528, 5.65, 5.091], [4.588, 10.197, 11.09], [9.491, 1.085, 6.212], [6.066, 3.86, 9.036], [8.904, 10.156, 5.76], [3.611, 9.394, 7.538], [0.962, 7.053, 5.772], [6.332, 6.979, 11.264], [9.775, 9.048, 12.103], [10.472, 7.939, 9.804], [0.968, 0.131, 9.734], [6.449, 5.188, 9.777], [6.111, 9.926, 13.475], [4.861, 7.269, 10.623], [8.875, 8.168, 7.486], [4.966, 9.235, 8.429], [0.256, 5.11, 7.805], [4.394, 8.613, 11.434], [0.388, 8.06, 11.383], [3.306, 9.262, 5.938], [1.692, 10.501, 11.181], [5.197, 10.341, 9.58], [8.444, 2.309, 5.992], [2.367, 6.748, 23.71], [2.254, 0.382, 20.079], [2.363, 1.499, 23.713], [10.326, 2.694, 17.749], [5.865, 9.188, 23.768], [7.508, 3.269, 18.39], [4.112, 1.538, 21.758], [4.176, 8.271, 17.893], [9.366, 5.377, 22.238], [4.115, 2.792, 23.343], [0.616, 8.04, 23.34], [9.267, 4.313, 18.462], [7.614, 8.041, 23.34], [6.043, 8.096, 19.666], [0.637, 6.958, 19.598], [9.409, 0.481, 20.052], [7.614, 1.541, 21.758], [0.615, 2.79, 23.341], [0.493, 1.706, 19.52], [2.366, 9.189, 23.772], [2.525, 7.596, 15.491], [0.617, 4.262, 21.952], [0.611, 1.54, 21.756], [2.366, 3.94, 23.77], [9.364, 6.745, 23.71], [7.612, 6.79, 21.756], [2.175, 3.023, 19.534], [2.508, 9.63, 18.321], [5.863, 6.747, 23.71], [9.365, 3.936, 23.764], [4.139, 2.83, 17.79], [2.368, 0.127, 22.244], [7.711, 5.931, 15.853], [5.865, 1.498, 23.713], [5.865, 5.377, 22.239], [9.436, 2.982, 20.026], [9.325, 5.608, 20.115], [7.781, 7.014, 19.697], [3.893, 1.893, 19.698], [7.615, 9.514, 21.952], [5.865, 0.127, 22.243], [9.366, 9.185, 23.764], [5.866, 3.939, 23.767], [7.723, 1.725, 19.726], [4.113, 6.788, 21.753], [6.928, 0.334, 14.564], [5.663, 6.888, 15.775], [0.681, 5.41, 18.219], [9.407, 8.025, 19.412], [4.115, 4.262, 21.953], [4.115, 8.039, 23.34], [4.221, 0.373, 18.401], [2.016, 3.398, 16.48], [7.616, 2.792, 23.341], [0.084, 3.246, 15.753], [5.692, 4.221, 18.378], [4.115, 9.512, 21.954], [2.391, 5.692, 20.16], [4.039, 6.819, 19.601], [5.83, 9.69, 18.553], [9.367, 0.127, 22.241], [0.619, 9.513, 21.954], [2.366, 5.376, 22.24], [7.615, 4.263, 21.951], [6.038, 0.375, 20.181], [5.796, 5.575, 19.987], [5.608, 2.913, 19.888], [3.313, 10.037, 16.299], [9.456, 9.556, 16.202], [9.366, 1.495, 23.713], [0.614, 6.788, 21.756], [4.853, 1.746, 15.543], [7.523, 0.351, 18.142], [7.26, 8.987, 12.836], [3.116, 1.557, 16.418], [0.887, 9.667, 14.495], [9.07, 4.49, 16.363], [0.551, 8.268, 15.741], [4.86, 4.398, 12.48], [3.904, 5.411, 18.128], [-0.006, 4.614, 14.213], [9.638, 7.08, 15.5], [6.333, 4.222, 16.13], [0.969, 8.426, 17.561], [6.953, 2.874, 13.541], [6.406, 9.236, 16.613], [4.319, 8.206, 15.811], [2.305, 4.363, 18.173], [3.945, 5.945, 10.647], [2.257, 1.455, 14.723], [7.624, 5.934, 17.97], [9.725, 5.317, 12.702], [6.633, 4.49, 12.765], [6.514, 2.546, 15.262], [7.881, 10.436, 16.281], [1.696, 0.936, 17.679], [7.841, 5.453, 13.909], [2.353, 8.139, 19.717]]}, "run_times": ["melt and quench of 2 cells with the learned potential PET-MAD, 64 runs (170 atoms): 2,412 to 5,219 s each on 4 vCPUs (AMD EPYC, Intel Xeon).", "r²SCAN relaxation, 128 runs (170 atoms): 120 to 754 s each on 16 vCPUs (AMD EPYC, Intel Xeon).", "HSE06 single point, 4 runs (170 atoms): 473 to 785 s each on 16 vCPUs (AMD EPYC, Intel Xeon)."]}